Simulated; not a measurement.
{"formula": "ScVC2", "space_group": "P6_3/mmc", "property": "Bader charges", "method": {"name": "r²SCAN, with Bader's analysis of the density", "program": "our DFT code", "known_error": "In our tests on over 100 crystals, our DFT code's and VASP's mean charges of an element differed by 0.01 e in the median, and by about 0.3 e at most, in perchlorates, where our DFT code's match a calculation with all the electrons."}, "notes": ["A Bader charge is not an oxidation state: in a salt it's usually smaller, and in an alloy it also counts how the atoms share the space.", "Our own script averages the atoms' charges, and gives any maximum of the density on a bond between two like atoms of a non-metal or metalloid to those atoms.", "Electrons between the atoms, as in an electride, count as an atom's unless the density has a maximum there."], "values": {"mean_charges_e": {"Sc": 1.66, "V": 1.34, "C": -1.5}, "mean_basin_volumes_Å3": {"Sc": 9.6, "V": 8.9, "C": 12.0}}, "structure": {"cell": {"a": 3.277, "c": 9.119}, "sites": [["Sc", "2a", 0, 0, 0], ["V", "2c", "1/3", "2/3", 0.25], ["C", "4f", "1/3", "2/3", 0.6626]], "relaxed_in": "r²SCAN", "starting_structure": "a calculated one from the Alexandria database"}, "ground_state": {"method": "r²SCAN", "program": "our DFT code", "energy_above_hull_meV_per_atom": 0, "magnetic_order": "none"}, "run_times": {"this_property": ["Our DFT code, r²SCAN single point with Bader charges (8 atoms, 1,350 k-points): 13 s on 4 vCPUs (AMD EPYC)."]}}